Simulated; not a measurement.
{"formula": "CeMo6S8", "space_group": "R-3", "property": "Bader charges", "method": {"name": "r²SCAN, with Bader's analysis of the density", "program": "our DFT code", "known_error": "In our tests on over 100 crystals, our DFT code's and VASP's mean charges of an element differed by 0.01 e in the median, and by about 0.3 e at most, in perchlorates, where our DFT code's match a calculation with all the electrons."}, "notes": ["Sites are numbered by element in the order of the structure's list, and are given only where an element's atoms differ by 0.05 e or more.", "A Bader charge is not an oxidation state: in a salt it's usually smaller, and in an alloy it also counts how the atoms share the space.", "Our own script averages the atoms' charges, and gives any maximum of the density on a bond between two like atoms of a non-metal or metalloid to those atoms.", "Electrons between the atoms, as in an electride, count as an atom's unless the density has a maximum there.", "The remaining notes are on the crystal's structure and ground state.", "r²SCAN leaves the 4f electron of trivalent Ce at the Fermi level, which can make an insulator a metal. A partly filled 4f shell has several states in r²SCAN, and a calculation can end in one that is up to 0.1 eV per atom above the lowest.", "r²SCAN can give a metal moments that are too large, or that the real one lacks, and can choose the wrong order."], "caution": "The crystal's structure or ground state is in some doubt; see the notes after the results.", "values": {"mean_charges_e": {"Ce": 1.94, "Mo": 0.99, "S": -0.98}, "charges_of_unlike_sites_e": {"S1": -0.93, "S2": -1.0}, "mean_basin_volumes_Å3": {"Ce": 20.5, "Mo": 13.3, "S": 22.4}}, "structure": {"cell": {"a": 9.174, "c": 11.482}, "sites": [["Ce", "3a", 0, 0, 0], ["Mo", "18f", 0.0159, 0.1742, 0.4038], ["S", "6c", 0, 0, 0.2428], ["S", "18f", 0.002, 0.3765, 0.2507]], "relaxed_in": "r²SCAN", "starting_structure": "a calculated one from the Materials Project"}, "ground_state": {"method": "r²SCAN", "program": "our DFT code", "energy_above_hull_meV_per_atom": 0, "magnetic_order": "antiferromagnetic", "kind_of_order_is_decided_in_this_method": false}, "notes_on_the_results": {"notes": ["The remaining notes are on the crystal's structure and ground state.", "The magnetic order is undecided, since the lowest states are too close to rank with confidence.", "The ground state's Fermi level lies about 0.2 eV below a gap of about 0.4 eV, with 2 holes between them for every 30 atoms."]}, "run_times": {"this_property": ["Our DFT code, r²SCAN single point with Bader charges (30 atoms, 160 k-points, spin-polarised): 12 min on 32 vCPUs (AMD EPYC)."]}}